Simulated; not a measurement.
{"formula": "YScPt2Ga4", "space_group": "Amm2", "property": "surface energy and work function", "of": {"face": "(1 0 0)", "terminations": ["Ga, with ScPt at 1.28 Å beneath it as cut", "Ga, with YPt at 1.34 Å beneath it as cut"]}, "method": {"name": "r²SCAN on a slab", "program": "dft", "known_error": "In our r²SCAN tests, work functions were 0.2 eV too low on average and up to 0.7 (37 faces of 16 crystals), and five elements' mean surface energies within 21% of measurement; compounds' are untested."}, "notes": ["The surface stress is rough: in our test on one face of a metal, it went from 0.8 to 1.9 N/m with the mesh and the thickness.", "The cut breaks 9.4 Pt–Ga (2.58 to 2.59 Å), 9.4 Sc–Ga (2.93 Å), 9.4 Y–Ga (2.98 Å) and 4.7 Ga–Ga (2.66 Å) bonds per nm², for the two new faces together.", "The slab's two sides differ, so its energy and stress are their means, and any pair of numbers is in the order of the terminations.", "The slab is bare and stoichiometric. A learned potential (PET-OMat) chose its cut and starting positions, from which r²SCAN relaxed it, with its middle held. A reconstruction may have been missed, and no other thickness was tried.", "The values leave out spin–orbit coupling."], "values": {"mean_surface_energy_J_per_m2": 1.57, "work_function_eV": [4.34, 4.19], "mean_tensile_surface_stress_averaged_over_directions_N_per_m": 1.7, "outer_atoms_move_out_from_slab_middle_A": [{"Ga": -0.01}, {"Ga": -0.15}]}, "structure": {"cell": {"a": 6.584, "b": 4.303, "c": 9.94}, "sites": [["Y", "2a", 0, 0, 0], ["Sc", "2b", 0.5, 0, 0.1705], ["Pt", "2a", 0, 0, 0.2878], ["Pt", "2b", 0.5, 0, 0.8823], ["Ga", "4c", 0.2037, 0, 0.7122], ["Ga", "4c", 0.3052, 0, 0.4529]], "relaxed_in": "r²SCAN", "starting_structure": "a calculated one from the Open Quantum Materials Database", "slab": {"atoms": 16, "thickness_A": 13.2, "surface_cell": {"a": 4.3, "b": 5.42, "gamma": 66.6}}}, "ground_state": {"method": "r²SCAN", "program": "dft", "energy_above_hull_meV_per_atom": 7, "magnetic_order": "none"}, "notes_on_the_results": {"notes": ["Another cut of this face gives 1.66 J/m²."]}, "run_times": {"this_property": ["The learned potential PET-OMat, first guess at the structure, which DFT may not use (8 atoms): 7 s on 4 vCPUs (Intel Xeon).", "The learned potential PET-OMat, screening and relaxations of candidate slabs, 3 runs (at most 112 atoms): from 43 s (1 face) to 3.8 min (13 faces) on 16 vCPUs (AMD EPYC), summing to 5.3 min.", "r²SCAN relaxation in a fixed cell, 6 runs (cell with vacuum): from 24 s (24 atoms, 54 k-points, 5 steps) to 3.2 min (24 atoms, 45 k-points, 5 steps) on 16 vCPUs, summing to 9.6 min.", "r²SCAN single point, 11 runs: from 22 s (16 atoms, 169 k-points, cell with vacuum) to 2.9 min (16 atoms, 833 k-points) on 16 vCPUs, summing to 13 min.", "Together these used 7.4 vCPU-hours.", "These runs were for 6 cuts of its faces together."]}}